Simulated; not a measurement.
{"formula": "Pd4Au3In4", "space_group": "Immm", "property": "Bader charges", "method": {"name": "r²SCAN, with Bader's analysis of the density", "program": "our DFT code", "known_error": "In our tests on over 100 crystals, our DFT code's and VASP's mean charges of an element differed by 0.01 e in the median, and by about 0.3 e at most, in perchlorates, where our DFT code's match a calculation with all the electrons."}, "notes": ["Sites are numbered by element in the order of the structure's list, and are given only where an element's atoms differ by 0.05 e or more.", "A Bader charge is not an oxidation state: in a salt it's usually smaller, and in an alloy it also counts how the atoms share the space.", "Our own script averages the atoms' charges, and gives any maximum of the density on a bond between two like atoms of a non-metal or metalloid to those atoms.", "Electrons between the atoms, as in an electride, count as an atom's unless the density has a maximum there.", "The values leave out spin–orbit coupling."], "values": {"mean_charges_e": {"Pd": -0.33, "Au": -0.58, "In": 0.77}, "charges_of_unlike_sites_e": {"Pd1": -0.4, "Pd2": -0.26, "In1": 0.72, "In2": 0.82}, "mean_basin_volumes_Å3": {"Pd": 17.6, "Au": 21.4, "In": 16.8}}, "structure": {"cell": {"a": 3.588, "b": 4.38, "c": 25.648}, "sites": [["Pd", "4i", 0, 0, 0.0878], ["Pd", "4i", 0, 0, 0.2515], ["Au", "2b", 0, 0.5, 0.5], ["Au", "4j", 0.5, 0, 0.3382], ["In", "4i", 0, 0, 0.4321], ["In", "4j", 0.5, 0, 0.1732]], "relaxed_in": "r²SCAN", "starting_structure": "a calculated one from the Alexandria database"}, "ground_state": {"method": "r²SCAN", "program": "our DFT code", "energy_above_hull_meV_per_atom": 48, "magnetic_order": "none"}, "run_times": {"this_property": ["Our DFT code, r²SCAN single point with Bader charges (11 atoms, 480 k-points): 71 s on 4 vCPUs (Intel Xeon)."]}}